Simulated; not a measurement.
{"formula": "Ho3Rh3Ga8", "space_group": "Immm", "property": "electric field gradients and quadrupole couplings", "method": {"name": "r²SCAN", "program": "our DFT code", "known_error": "In our tests on 74 crystals, 83 quadrupole couplings of various elements lay typically 10% from the measured ones, and within 25% four times in five, though small ones can be far off."}, "notes": ["The gradients are for atoms at rest. Vzz is the tensor's principal value of largest size. A coupling is the size of eQVzz/h, for the isotope's tabulated quadrupole moment Q (Stone, IAEA, INDC(NDS)-0833, 2021). A site's number counts its element's sites in the structure's order.", "In our tests on five metals of lanthanides with 4f in the core, each relaxed in both codes, our DFT code's and VASP's gradients at atoms other than the lanthanide and Pt differed by up to a quarter, and small ones and their asymmetries by more.", "Any hyperfine field from the 4f moments of Ho is left out.", "The remaining notes are on the crystal's structure and ground state.", "Ho is calculated as trivalent, with its 4f electrons held in the core, so their moment and levels are left out. Its PAW file is pslibrary's, regenerated with an added f projector that was set by agreement with VASP."], "caution": "Some of these results are doubtful; see the notes after them.", "structure": {"cell": {"a": 4.152, "b": 9.697, "c": 12.24}, "sites": [["Ho", "2a", 0, 0, 0], ["Ho", "4i", 0, 0, 0.3305], ["Rh", "2d", 0.5, 0, 0.5], ["Rh", "4h", 0, 0.2225, 0.5], ["Ga", "8l", 0, 0.2826, 0.1228], ["Ga", "8l", 0, 0.3699, 0.3296]], "relaxed_in": "r²SCAN", "starting_structure": "a calculated one from the Materials Project"}, "values": {"sites": {"Ho1": {"Vzz_1e21_V_per_m2": null}, "Ho2": {"Vzz_1e21_V_per_m2": null}, "Rh1": {"Vzz_1e21_V_per_m2": -5.11, "asymmetry": 0.17}, "Rh2": {"Vzz_1e21_V_per_m2": -2.04, "asymmetry": 0.44}, "Ga1": {"Vzz_1e21_V_per_m2": -2.98, "asymmetry": 0.84, "Vzz_axis": "along a", "isotope": "69Ga", "quadrupole_coupling_size_MHz": 12.3, "highest_NQR_line_MHz": 6.85}, "Ga2": {"Vzz_1e21_V_per_m2": -5.77, "asymmetry": 0.51, "Vzz_axis": "towards a neighbouring Rh", "isotope": "69Ga", "quadrupole_coupling_size_MHz": 23.9, "highest_NQR_line_MHz": 12.4}}}, "ground_state": {"method": "r²SCAN", "program": "our DFT code", "energy_above_hull_meV_per_atom": 38, "magnetic_order_without_4f_moments": "none"}, "notes_on_the_results": {"notes": ["In 10²¹ V/m², Vzz comes out as −5.05 (asymmetry 0.59) at Ho1 and +7.82 (asymmetry 0.88) at Ho2. That isn't given as a value, since the 4f electrons are frozen as a round shell, which leaves out their own gradient.", "By Löwdin's projections, Ga1's p orbital along the axis of Vzz holds 0.78 electrons, and the two across it 0.74 each on average; Ga2's p orbital along the axis of Vzz holds 0.82 electrons, and the two across it 0.73 each on average. These counts move charge from anions to cations, so they compare only between sites with like neighbours, and to about 0.03 electron. In our tests an imbalance of under 0.2 electron followed the gradient poorly.", "At Rh1 and Rh2, a coarser mesh of k-points may change the gradient by up to a quarter, or by 0.04 × 10²¹ V/m² where it is small.", "Where the asymmetry is near 1, Vzz's sign and axis say little."]}, "run_times": {"this_property": ["Our DFT code, r²SCAN single point with electric field gradients, 2 runs (14 atoms): 17 s (375 k-points) and 28 s (768 k-points) on 16 vCPUs (AMD EPYC).", "Our DFT code, r²SCAN single point (14 atoms, 375 k-points): 21 s on 16 vCPUs (AMD EPYC).", "Together these used 18 vCPU-minutes."]}}